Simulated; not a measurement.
{"formula": "Mg4ZrPt15", "space_group": "P4/mmm", "property": "relaxed structure and formation energy", "method": {"name": "r²SCAN", "program": "our DFT code", "known_error": "On alloys and other crystals with few anions or none in our tests, it missed measured formation enthalpies by 0.05 eV per atom and volumes by 1.5% on average. Its competing phases and elements may have used any of our builds. Put on one zero, their energies agreed within 0.13 meV per atom in nine of ten, but about one magnetic run in fifty ended in another state."}, "notes": ["A learned potential took the relaxation's first steps, and DFT finished it. No distortion of lower symmetry was looked for, except any that an order of spins or orbitals brings, so the crystal may be unstable against one.", "The values with spin–orbit coupling rest on a further run, with no atom moved. All the others leave it out. In our tests on six compounds, our DFT code and VASP differed by 0.01 eV per atom on average in the coupling's effect on the formation energy.", "The hull is built from a list of measured and predicted phases of these elements, in the same method. Most of those were relaxed by a learned potential and then loosely by DFT, which in a few left the potential's cell as it was.", "In our tests the cohesive energies of 22 transition metals missed by 0.4 eV per atom on average, and a compound carries its elements' errors in proportion.", "The states at the Fermi level are averaged over about 0.1 eV.", "A label such as Mg1 counts that element's sites, in the structure's order.", "The formation energy is relative to hcp Mg, ω-Zr (lower in r²SCAN than its usual form) and fcc Pt.", "Our list of phases has no other structure of this formula, so none was compared."], "values": {"formation_energy_eV_per_atom": -0.732, "energy_above_hull_meV_per_atom": 5, "cohesive_energy_eV_per_atom": 5.62, "band_gap_eV": 0.0, "states_at_fermi_level_per_eV_per_atom": 0.82, "unenhanced_sommerfeld_coefficient_mJ_per_K2_per_mol_of_atoms": 1.93, "density_g_per_cm3": 16.82, "volume_Å3_per_atom": 15.37, "magnetic_order": "none", "formation_energy_with_spin_orbit_eV_per_atom": -0.701, "band_gap_with_spin_orbit_eV": 0.0, "states_at_fermi_level_with_spin_orbit_per_eV_per_atom": 0.85, "dimensions_of_bonding": 3, "is_polar": false, "nearest_neighbours_Å": {"Mg–Pt": 2.76, "Pt–Pt": 2.77, "Zr–Pt": 2.79}, "neighbours": {"Mg1 and Mg2": "12 Pt at 2.76 to 2.81 Å [cuboctahedron]", "Zr": "12 Pt (4 at 2.79 and 8 at 2.82 Å) [cuboctahedron]", "Pt1": "4 Zr at 2.79 Å and 8 Pt at 2.82 Å [cuboctahedron]", "Pt2, Pt3 and Pt4": "8 Pt at 2.77 to 2.79 Å and 4 Mg at 2.78 to 2.79 Å [cuboctahedron]", "Pt5": "8 Pt (6 at 2.79 and 2 at 2.82 Å), 2 Mg at 2.81 Å and 2 Zr at 2.82 Å [cuboctahedron]", "Pt6": "4 Mg (2 at 2.76 and 2 at 2.77 Å) and 8 Pt (4 at 2.78 and 4 at 2.79 Å) [cuboctahedron]"}, "shortest_distances_of_other_pairs_Å": {"Mg–Mg": 3.87, "Zr–Zr": 3.95}, "lowest_mixture_of_other_formulas": [{"formula": "MgPt3", "space_group": "Pm-3m", "share_of_atoms": 0.6, "formation_energy_eV_per_atom": -0.625, "structure_is_from": "the Materials Project"}, {"formula": "MgZrPt6", "space_group": "P4/mmm", "share_of_atoms": 0.4, "formation_energy_eV_per_atom": -0.904, "structure_is_from": "Alexandria"}], "energy_above_that_mixture_meV_per_atom": 5}, "structure": {"cell": {"a": 3.952, "c": 19.683}, "sites": [["Mg", "2g", 0, 0, 0.2037], ["Mg", "2g", 0, 0, 0.4005], ["Zr", "1a", 0, 0, 0], ["Pt", "1c", 0.5, 0.5, 0], ["Pt", "2e", 0, 0.5, 0.5], ["Pt", "2h", 0.5, 0.5, 0.2024], ["Pt", "2h", 0.5, 0.5, 0.401], ["Pt", "4i", 0, 0.5, 0.1026], ["Pt", "4i", 0, 0.5, 0.3018]], "relaxed_in": "r²SCAN", "before_relaxation": {"source": "a guess, made by putting other elements into another crystal's structure, and relaxing or resizing it with learned potentials", "space_group": "P4/mmm", "cell": {"a": 3.96, "c": 19.656}, "sites": [["Mg", "2g", 0, 0, 0.2043], ["Mg", "2g", 0, 0, 0.4011], ["Zr", "1a", 0, 0, 0], ["Pt", "1c", 0.5, 0.5, 0], ["Pt", "2e", 0, 0.5, 0.5], ["Pt", "2h", 0.5, 0.5, 0.2024], ["Pt", "2h", 0.5, 0.5, 0.4009], ["Pt", "4i", 0, 0.5, 0.1024], ["Pt", "4i", 0, 0.5, 0.3018]]}}, "notes_on_the_results": {"notes": ["The relaxed crystal is itself among the listed phases, one built by analogy with a form of Mg₄ZrPd₁₅.", "No lower state came from starting with parallel or opposed spins."]}, "run_times": {"relaxation_and_ground_state": ["The learned potential PET-MAD, first guess at the structure, which DFT may not use (20 atoms): 12 s on 4 vCPUs (Intel Xeon).", "Our DFT code, r²SCAN single point, 11 runs (20 atoms): from 32 s (100 k-points, light settings) to 66 s (100 k-points, spin-polarised, light settings) on 4 vCPUs (Intel Xeon), summing to 9.9 min.", "Our DFT code, r²SCAN single point, 4 runs (20 atoms): from 12 s to 45 s (both of those: 100 k-points, spin-polarised, light settings) on 16 vCPUs, summing to 89 s.", "Our DFT code, r²SCAN relaxation, 2 runs (20 atoms): 10 s (128 k-points, 5 steps) and 24 s (864 k-points, 4 steps) on 16 vCPUs (AMD EPYC).", "Our DFT code, r²SCAN single point with band energies (20 atoms, 144 k-points, bands at 96 k-points): 41 s on 16 vCPUs (Intel Xeon).", "Our DFT code, r²SCAN single point with density of states (20 atoms, 98 k-points, 784-point k-mesh for the density of states): 22 s on 16 vCPUs (Intel Xeon).", "Our DFT code, r²SCAN+SOC single point with density of states (20 atoms, 98 k-points, 784-point k-mesh for the density of states): 44 s on 16 vCPUs (AMD EPYC).", "Together these used 1.7 vCPU-hours."]}}